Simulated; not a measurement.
{"formula": "Ba3ZnIrO6", "space_group": "C2/c", "property": "relaxed structure and formation energy", "method": {"name": "r²SCAN", "program": "Our DFT code, and our DFT code for spin–orbit coupling, in r²SCAN's locally collinear form", "known_error": "On oxides and halides in our tests, it missed measured formation enthalpies by 0.07 eV per atom and volumes by 1% on average. Its competing phases and elements may have used one too. Put on one zero, their energies agreed within 0.13 meV per atom in nine of ten, but about one magnetic run in fifty ended in another state."}, "notes": ["A learned potential took the relaxation's first steps, and DFT finished it. No distortion of lower symmetry was looked for, except any that an order of spins or orbitals brings, so the crystal may be unstable against one.", "The values with spin–orbit coupling rest on a further run, with no atom moved and the spins started along c. All the others leave it out. In our tests on six compounds, our DFT code and VASP differed by 0.01 eV per atom on average in the coupling's effect on the formation energy.", "The hull is built from a list of measured and predicted phases of these elements, in the same method. Most of those were relaxed by a learned potential and then loosely by DFT, which in a few left the potential's cell as it was.", "In our tests the cohesive energies of 22 transition metals missed by 0.4 eV per atom on average, and a compound carries its elements' errors in proportion.", "A label such as Ba1 counts that element's sites, in the structure's order.", "The formation energy is relative to bcc Ba, hcp Zn, fcc Ir and O₂ molecules.", "Its two gaps alone don't show whether spin–orbit coupling has inverted the bands.", "The magnetic orders were compared without spin–orbit coupling, which is strong on Ir, and can change which is lowest.", "r²SCAN can choose the wrong magnetic order, or give one to a crystal that really has none."], "caution": "Some of these results are doubtful; see the notes after them.", "structure": {"cell": {"a": 9.39, "b": 10.051, "c": 7.258, "beta": 93.29}, "sites": [["Ba", "4e", 0, 0.1159, 0.25], ["Ba", "8f", 0.1812, 0.4338, 0.3951], ["Zn", "4e", 0, 0.7593, 0.25], ["Ir", "4c", 0.25, 0.25, 0], ["O", "8f", 0.0725, 0.3458, 0.0619], ["O", "8f", 0.1213, 0.0985, 0.9094], ["O", "8f", 0.2012, 0.3141, 0.7306]], "relaxed_in": "r²SCAN", "before_relaxation": {"source": "a guess, made by putting other elements into another crystal's structure, and relaxing or resizing it with learned potentials", "space_group": "R-3c", "cell": {"a": 10.106, "c": 11.507}, "sites": [["Ba", "18e", 0.3607, 0, 0.25], ["Zn", "6a", 0, 0, 0.25], ["Ir", "6b", 0, 0, 0], ["O", "36f", 0.016, 0.1611, 0.3868]]}}, "values": {"formation_energy_eV_per_atom": -2.187, "energy_above_hull_meV_per_atom": 0, "cohesive_energy_eV_per_atom": 5.07, "band_gap_eV": 0.13, "gap_is_direct": false, "least_direct_gap_eV": 0.3, "density_g_per_cm3": 7.44, "volume_Å3_per_atom": 15.54, "magnetic_order": "ferromagnetic", "kind_of_order_is_decided_in_this_method": false, "net_moment_μB_per_formula_unit": 1.0, "formation_energy_with_spin_orbit_eV_per_atom": -2.201, "band_gap_with_spin_orbit_eV": 0.3, "dimensions_of_bonding": 3, "is_polar": false, "nearest_neighbours_Å": {"Ir–O": 2.0, "Zn–O": 2.04, "Ba–O": 2.58}, "neighbours": {"Ba1 and Ba2": "8 O at 2.58 to 2.98 Å", "Zn": "6 O (2 at 2.04, 2 at 2.13 and 2 at 2.55 Å) [distorted ZnO₆ trigonal prism]", "Ir": "6 O (2 at 2.00, 2 at 2.03 and 2 at 2.08 Å) [IrO₆ octahedron, angles 80 to 100°]", "O1": "1 Ir at 2.00 Å, 1 Zn at 2.55 Å and 4 Ba at 2.58 to 2.79 Å", "O2 and O3": "1 Ir at 2.03 to 2.08 Å, 1 Zn at 2.04 to 2.13 Å (Ir–O–Zn 88 to 89°) and 4 Ba at 2.67 to 2.98 Å"}, "shortest_distances_of_other_pairs_Å": {"Zn–Ir": 2.88, "Ba–Ir": 3.32, "Ba–Zn": 3.58, "Ba–Ba": 3.71}, "lowest_mixture_of_other_formulas": [{"formula": "Ba5Ir2O9", "space_group": "P321", "share_of_atoms": 0.416, "formation_energy_eV_per_atom": -2.23, "structure_is_by_analogy": true}, {"formula": "BaZnO2", "space_group": "P3_121", "share_of_atoms": 0.364, "formation_energy_eV_per_atom": -2.263, "structure_is_from": "the Materials Project"}, {"formula": "Ba4Ir3O10", "space_group": "P2_1/c", "share_of_atoms": 0.221, "formation_energy_eV_per_atom": -1.971, "structure_is_from": "the Materials Project"}], "energy_above_that_mixture_meV_per_atom": -3}, "notes_on_the_results": {"notes": ["The crystal's relaxation began in space group R-3c with 22 atoms in the primitive cell, and didn't keep that symmetry.", "Through its 8 O, each Ba shares faces with 4 Ba and 2 Ir, edges with 4 Ba and 3 Zn, and corners with 4 Ba, 2 Zn and 2 Ir. Through its 6 O, Zn shares faces with 2 Ir, edges with 9 Ba, and corners with 6 Ba. Through its 6 O, Ir shares faces with 6 Ba and 2 Zn, and corners with 6 Ba.", "No other structure of this formula was found to lie lower.", "The magnetic order is undecided, since the lowest states are too close to rank with confidence.", "The starting structure's symmetry leaves electrons in a partly filled degenerate level, so strains that split it were tried too, and led to this state.", "The band gap is indirect, from the zone-boundary point k = (0, 1, 0) to a point near k = (0.32, 0, 0.27). Both edges of the gap belong to the minority spin. The least direct gap within one spin lies at the zone-boundary point k = (0, 1, 0). Here k is in the reciprocal axes of the conventional cell.", "Without a U, the gap in r²SCAN of a compound with moments on an open d shell can be several times too narrow.", "Spin–orbit coupling takes its largest spin moment from 0.47 to 0.20 μB.", "The two runs' gaps are 0.30 eV with the coupling and 0.14 eV without it. The gap with the coupling is given as it stands, so its difference from the ground state's own gap includes the change of PAW data. The spins' common axis was held where it started, and another may be lower in energy.", "With spin–orbit coupling, Ir's spin density can point many ways within each atom, and r²SCAN has no unique form for that. The run with it takes the locally collinear form, which follows the spin's direction at each point. The gap and Ir's spin can depend strongly on that choice, and on the code. The projected form, which is our DFT code's default and takes only the spin along one axis, tends to give narrower gaps, and the multicollinear form wider ones. None is known to be the most accurate. We haven't tested this form's energies or densities of states against another code."]}, "run_times": {"relaxation_and_ground_state": ["The learned potential PET-MAD, first guess at the structure, which DFT may not use (22 atoms): 9 s on 4 vCPUs (Intel Xeon).", "Our DFT code, r²SCAN single point, 3 runs (22 atoms): from 14 s (108 k-points, light settings) to 23 s (54 k-points, spin-polarised, light settings) on 4 vCPUs (AMD EPYC), summing to 56 s.", "Our DFT code, r²SCAN single point, 23 runs (spin-polarised): from 12 s (22 atoms, 100 k-points, light settings) to 97 s (44 atoms, 64 k-points) on 16 vCPUs (AMD EPYC), summing to 12 min.", "Our DFT code, r²SCAN relaxation, 5 runs (spin-polarised): from 25 s (22 atoms, 128 k-points, 5 steps) to 3.5 min (44 atoms, 72 k-points, 12 steps) on 16 vCPUs (AMD EPYC), summing to 12 min.", "Our DFT code, r²SCAN single point (22 atoms, 108 k-points, spin-polarised, light settings): 21 s on 16 vCPUs (AMD EPYC).", "Our DFT code, r²SCAN single point with band energies, 3 runs (22 atoms, 128 k-points, spin-polarised): from 29 s (bands at 15 k-points) to 47 s (bands at 130 k-points) on 16 vCPUs (AMD EPYC), summing to 1.8 min.", "Our DFT code, r²SCAN single point with band energies (22 atoms, 36 k-points, bands at 16 k-points, spin-polarised): 13 s on 16 vCPUs (AMD EPYC).", "Our DFT code, r²SCAN+SOC single point with band energies (22 atoms, 36 k-points, bands at 16 k-points, with a search for the band edges over many further k-points): 4.4 min on 16 vCPUs (Intel Xeon).", "Together these used 8.3 vCPU-hours."]}}